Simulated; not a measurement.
{"film": "silicon-rich hydrogenated amorphous silicon nitride (SiN:H) with 13% H", "guest": "Rb", "charge": "+1", "method": "Plane-wave PAW DFT in our DFT code, at Γ, in fixed periodic cells with one added atom of the guest. Many starts were proposed by a learned potential, and r²SCAN found every structure here, with a cutoff of 330 eV, coarse grids and a held total spin. Energies are single points at those structures, with a free spin and the program's search for lower electronic states, in r²SCAN, r²SCAN+rVV10 and PBEsol at 570 eV, and in HSE06 and DD-PBE0 at 510 eV. (The cutoffs are smooth, and the program's warnings quote their upper ends, 10% higher.) Another method may prefer another site, spin or path than r²SCAN's. DD-PBE0 is PBE0 with 1/ε∞ of exact exchange, here 0.25. A full shell with a wide gap was tested for a magnetic state only in r²SCAN. There is no spin–orbit coupling, and no thermal or zero-point term. A cell's highest filled and lowest empty Kohn–Sham levels are given where they lie at the guest, shifted for its images, which can put them outside the gap.", "cells": "The film is modelled by 5 periodic cells, with no surface, which were chosen from 12 for a low energy and a wide gap. Each was built from chosen groups, with no dangling bond, by Wooten, Winer and Weaire's bond switching on our own rough springs, at a chosen 2.6 g/cm³, so its chemistry is assumed, and a deposited film has more defects. The learned potential PET-MAD-S 1.6 then relaxed each, with or without a brief anneal, and kept whichever of 50 or more local disturbances lowered it, and r²SCAN+rVV10 relaxed it to zero stress. This record uses 2 of them.", "check_against_measurements": "This film and charge haven't been checked. In the method's main check, which it missed, singly charged ions' barriers in SiO₂ and As₂Se₃ were about a quarter too low. Six looser comparisons were from 56% too low to 31% too high, and four disputed or doubtful measurements were missed by factors of 2 to 9.", "known_errors": "Cells' barriers scatter by a median 21% of their mean. A missed chain leaves a barrier too high, and a missed site too low. Searched twice as hard from another seed, 11 barriers under 2.8 eV moved by a mean of 7% (37% at worst). Higher ones are usually too high: 11 moved by a mean of 12% (39% at worst), mostly downwards. The RPA, at r²SCAN's structures, differed from 113 full shells' barriers by a mean of 4%, and VASP's r²SCAN from 14 barriers by 1%. In cells four times as large, 9 barriers at charge +1 moved by a mean of 1.4%, and 3 other saddles weren't found again. Real films have rarer and deeper traps, and other defects, than a few small cells do.", "film_alone": {"atoms_in_a_cell": {"Si": 52, "N": 56, "H": 16}, "density_g_per_cm3": 2.63, "r²SCAN_permittivity_at_Γ_as_a_median_of_three_cells": {"static": 7.06, "optical": 4.07}, "gap_at_Γ_eV": {"r²SCAN": 2.62, "r²SCAN+rVV10": 2.59, "PBEsol": 2.21, "HSE06": 3.29, "DD-PBE0": 4.03}, "flaws_summed_over_these_cells": {"Si with 3 bonds": 2}}, "definitions": "A cell's barrier is the highest top on the lowest chain of hops found that takes the guest from its lowest site to a site at least 10 Å away, and counts from the lowest site. The search, in r²SCAN, pulled the guest from the low sites in many directions, ran elastic bands between some of them, converged the saddles that mattered, and relaxed to both sides of each. The other methods were run only at the first site and r²SCAN's one or two highest tops, so they can miss their own highest. It's that atom's own barrier, with no field and no other defect. The charge is the whole cell's, and the barrier has no correction for its images. The film's strain energy is that of its atoms as they stand, with the guest taken away, over the untouched film. Its lasting change compares the last site with the first, each emptied and relaxed. Two of the film's atoms count as bonded up to 0.33 Å over their covalent radii's sum, unless both are Si, Ge, B or P and they share two or more N, O or C neighbours. A bond is listed as broken or made only if their distance also changes by over 0.5 Å, and a metal's contacts with metals, Si or Ge aren't listed.", "this_charge's_mean_energy_over_the_stablest_at_mid-gap_eV": {"r²SCAN": 0.0, "HSE06": 0.0}, "mean_barrier_eV": {"r²SCAN": 7.61, "r²SCAN+rVV10": 7.6, "PBEsol": 6.87, "HSE06": 7.41, "DD-PBE0": 7.42}, "methods_spread_percent_of_r²SCAN's": 10, "methods_agree_on_the_cells'_order": true, "rates": {"about": "log₁₀ of the rate a second of such a move, from each method's mean barrier, with an assumed prefactor of 10¹³ a second, no field, and the film and the charge unchanged. An error of 0.2 eV is 1.5 powers of ten at 400 °C.", "100 °C": {"r²SCAN": -89.8, "r²SCAN+rVV10": -89.6, "PBEsol": -79.8, "HSE06": -87.1, "DD-PBE0": -87.2, "r²SCAN's_slowest_and_fastest_cells": [-92.4, -87.3]}, "400 °C": {"r²SCAN": -44.0, "r²SCAN+rVV10": -43.9, "PBEsol": -38.4, "HSE06": -42.5, "DD-PBE0": -42.6, "r²SCAN's_slowest_and_fastest_cells": [-45.4, -42.6]}}, "by_cell": {"cell 1": {"search": "5 paths that a learned potential proposed, 171 pulls and 6 bands met 52 sites and 18 converged saddles, in 8,595 force calls, of which the last 4,813 gained little or nothing.", "barrier_eV": {"r²SCAN": 7.42, "r²SCAN+rVV10": 7.44, "PBEsol": 6.85, "HSE06": 7.22, "DD-PBE0": 7.23}, "r²SCAN": {"lowest_site": {"film's_bonds_changed": "none", "neighbours_Å": "H 2.76, H 2.76, H 2.78, N 3.17, N 3.22, N 3.33, N 3.34", "cell's_moment_μB": 0, "film's_strain_energy_eV": 0.13, "atoms_within_3.6_Å_of_the_guest_xyz": "H -1.72 0.64 2.06; H -1.77 -1.77 1.17; H -0.93 1.50 -2.15; N 2.03 2.43 0.01; N 0.74 -3.11 -0.33; H 1.67 1.49 -2.41; N 0.61 0.45 3.24; N 0.48 -2.22 2.44; N -1.81 -2.63 -1.22; Si 1.51 -2.95 1.23; N 3.01 0.62 1.78; H -0.87 0.12 -3.47"}, "highest_top": {"distance_from_the_lowest_site_Å": 10.9, "film's_bonds_changed_since_then": {"broken": {"Si–N": 2, "Si–Si": 1}, "made": {"Si–Si": 1, "Si–N": 2}}, "neighbours_Å": "N 2.42, Si 2.59, N 2.70, Si 2.71, N 2.74, N 3.35, N 3.36", "cell's_moment_μB": 0, "film's_strain_energy_eV": 5.59, "atoms_within_3.6_Å_of_the_guest_xyz": "N 1.08 -0.54 -2.10; Si -0.19 2.47 0.75; N 0.35 1.57 2.16; Si -0.36 -2.59 0.72; N -1.75 -2.11 -0.16; N 1.01 -2.82 -0.30; N -1.88 2.40 0.58; Si 1.26 -2.20 -1.94; Si 0.96 2.82 -1.21; N 2.49 2.07 -0.88; N -2.56 -0.83 2.01; H 0.27 2.37 -2.44; Si -1.17 -1.74 2.69"}, "hops": [{"top_eV": 1.17, "neighbours_at_the_top_Å": "H 2.21, N 2.78, H 2.78, N 2.79, N 2.93, N 3.06", "next_site_eV": 0.06, "neighbours_there_Å": "H 2.53, H 2.60, H 2.71, N 2.93, N 3.05, N 3.14, N 3.41", "guest_moves_Å": 5.2, "film's_largest_move_Å": 1.4, "lesser_sites_passed": 1}, {"top_eV": 4.04, "neighbours_at_the_top_Å": "H 2.33, H 2.61, N 2.61, N 2.76, N 2.82, Si 2.83, N 2.83, H 2.97, N 3.04", "next_site_eV": 0.44, "neighbours_there_Å": "H 2.58, H 2.72, N 2.84, H 2.97, N 2.98, N 3.15, N 3.22, N 3.38", "guest_moves_Å": 5.0, "film's_largest_move_Å": 2.5, "lesser_sites_passed": 3}, {"top_eV": 1.99, "neighbours_at_the_top_Å": "H 2.13, H 2.64, H 2.71, N 2.76, H 2.87, N 2.95, Si 2.97, N 3.12", "next_site_eV": 1.79, "neighbours_there_Å": "H 2.23, H 2.42, H 2.47, N 2.72, H 2.87, N 3.04, N 3.19, N 3.22, N 3.49", "guest_moves_Å": 3.1, "film's_largest_move_Å": 2.3, "lesser_sites_passed": 1}, {"top_eV": 1.96, "neighbours_at_the_top_Å": "H 2.25, H 2.30, H 2.52, N 2.72, H 2.89, H 2.94, N 2.95, N 3.10, N 3.32, N 3.39", "next_site_eV": 1.69, "neighbours_there_Å": "H 2.28, H 2.44, H 2.72, N 2.75, N 2.81, N 2.92, N 3.28, N 3.29, N 3.36", "guest_moves_Å": 0.2, "film's_largest_move_Å": 2.0}, {"top_eV": 6.08, "neighbours_at_the_top_Å": "H 2.38, H 2.51, H 2.62, N 2.85, N 2.88, N 2.92, N 3.06, N 3.13", "next_site_eV": 5.1, "neighbours_there_Å": "H 2.37, H 2.50, H 2.57, N 2.84, N 2.87, N 2.90, N 2.91", "guest_moves_Å": 0.5, "film's_largest_move_Å": 1.9}, {"top_eV": 7.42, "neighbours_at_the_top_Å": "N 2.42, Si 2.59, N 2.70, Si 2.71, N 2.74, N 3.35, N 3.36", "next_site_eV": 6.29, "neighbours_there_Å": "N 2.55, H 2.75, N 2.75, N 2.78, N 2.80, N 2.82, Si 2.89", "guest_moves_Å": 4.0, "film's_largest_move_Å": 1.3, "lesser_sites_passed": 1}], "film's_bonds_changed_at_the_end": {"broken": {"Si–N": 2, "Si–Si": 1}, "made": {"Si–Si": 1, "Si–N": 2}}, "lasting_change_in_the_film_eV": 4.26}}, "cell 2": {"search": "10 paths that a learned potential proposed, 166 pulls and 3 bands met 55 sites and 30 converged saddles, in 9,550 force calls, of which the last 4,777 gained little or nothing.", "barrier_eV": {"r²SCAN": 7.8, "r²SCAN+rVV10": 7.76, "PBEsol": 6.89, "HSE06": 7.59, "DD-PBE0": 7.61}, "r²SCAN": {"lowest_site": {"film's_bonds_changed": "none", "neighbours_Å": "H 2.53, H 2.71, H 2.72, H 2.81, H 2.85, N 2.91, H 3.10, Si 3.72", "cell's_moment_μB": 0, "film's_strain_energy_eV": 0.37, "atoms_within_3.6_Å_of_the_guest_xyz": "H 2.43 -0.12 -0.72; H -0.76 0.91 2.44; H 1.24 -1.94 1.45; H -1.18 -1.99 1.59; H -0.87 2.25 -1.53; N -1.74 -1.62 -1.67; N 0.17 0.88 2.85; H 1.97 2.32 0.58; N 0.03 2.73 -1.47; N 1.13 2.72 1.00; N 0.31 -0.80 -3.40"}, "highest_top": {"distance_from_the_lowest_site_Å": 7.3, "film's_bonds_changed_since_then": {"broken": {"Si–Si": 1, "Si–N": 1}, "made": {"Si–N": 2}}, "neighbours_Å": "N 2.34, N 2.49, N 2.62, Si 2.63, N 2.74, N 2.81, Si 3.23", "cell's_moment_μB": 0, "film's_strain_energy_eV": 4.27, "atoms_within_3.6_Å_of_the_guest_xyz": "N 1.08 0.80 -1.92; N -2.21 0.33 1.09; N -0.22 -1.68 1.99; Si -1.79 -1.41 1.33; Si 2.32 -0.28 -1.31; N 0.12 1.12 2.50; N -1.80 -2.15 -0.22; Si -2.73 1.15 -0.47; Si 0.51 -0.51 2.98; Si 0.83 2.59 -1.43; Si -1.66 1.25 2.46; Si 2.98 -0.58 1.10; H 2.53 2.14 -0.07; N -2.97 -0.17 -1.57; Si 0.06 0.86 -3.27; N 2.17 -0.79 2.65"}, "hops": [{"top_eV": 7.58, "neighbours_at_the_top_Å": "N 2.39, N 2.56, N 2.60, Si 2.68, Si 2.76, N 2.87, Si 3.00, N 3.05", "next_site_eV": 3.55, "neighbours_there_Å": "N 2.60, N 2.62, N 2.64, N 2.84, Si 2.84, Si 2.87, Si 2.95, Si 2.95, N 2.96, Si 3.04, N 3.07, N 3.12", "guest_moves_Å": 5.8, "film's_largest_move_Å": 0.7, "lesser_sites_passed": 1}, {"top_eV": 4.77, "neighbours_at_the_top_Å": "N 2.63, N 2.64, N 2.64, N 2.82, Si 2.84, Si 2.86, N 2.92, Si 2.93, Si 2.98, N 3.04, N 3.08, Si 3.10", "next_site_eV": 4.41, "neighbours_there_Å": "N 2.62, N 2.66, N 2.68, Si 2.77, N 2.84, Si 2.86, N 2.88, Si 2.90, N 3.05, N 3.08, Si 3.12", "guest_moves_Å": 0.1, "film's_largest_move_Å": 2.8, "lesser_sites_passed": 1}, {"top_eV": 7.8, "neighbours_at_the_top_Å": "N 2.34, N 2.49, N 2.62, Si 2.63, N 2.74, N 2.81, Si 3.23", "next_site_eV": 4.14, "neighbours_there_Å": "H 2.43, N 2.69, H 2.70, N 2.73, Si 2.79, N 2.91, Si 3.48", "guest_moves_Å": 5.8, "film's_largest_move_Å": 1.3}], "film's_bonds_changed_at_the_end": {"broken": {"Si–Si": 1, "Si–N": 1}, "made": {"Si–N": 2}}, "lasting_change_in_the_film_eV": 1.04}}}, "doubts": ["Some of these results are doubtful; see the notes after them."], "notes_on_the_results": {"doubts": ["In cell 1 the guest leaves the film damaged, so a lower way probably exists, which may be a collective one.", "In cell 1 a clearly lower chain goes 9.5 Å, so the barrier depends much on the distance that is asked."]}, "run_times": ["further relaxations at one charge, in r²SCAN at the searches' cutoff, in our DFT code, 2 runs (125 atoms): 45 to 58 s each on one H100.", "a stretch of the search for hops, in r²SCAN at the searches' cutoff, in our DFT code, 4 runs (125 atoms): 280 to 507 s each on one H100.", "searches for saddles and their ends with a learned potential, and not DFT, 4 runs (125 atoms): 67 to 135 s each on one shared H100.", "saddles from proposed paths, in r²SCAN at the searches' cutoff, in our DFT code, 2 runs (125 atoms): 71 to 247 s each on one H100.", "single points in r²SCAN, with the search for lower states, in our DFT code, 7 runs (124 to 125 atoms): 72 to 335 s each on 8 vCPUs (AMD EPYC 9755).", "single points in r²SCAN, then r²SCAN+rVV10, then PBEsol, with the search for lower states, in our DFT code, 4 runs (125 atoms): 89 to 104 s each on 8 vCPUs (AMD EPYC 9755).", "single points in HSE06, then DD-PBE0, with the search for lower states, in our DFT code, 4 runs (125 atoms): 14 to 25 s each on one H100.", "relaxations of the film with the guest taken out, in r²SCAN at the searches' cutoff, in our DFT code, 2 runs (124 atoms): 227 to 245 s each on 4 vCPUs (AMD EPYC 9755)."]}